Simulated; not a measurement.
{"formula": "K2AgVSe4", "space_group": "Fddd", "property": "large polarons", "method": {"name": "r²SCAN+rVV10, by Fröhlich's model and Feynman's solution of it, from the band masses, the Born charges and the vibrations at Γ, with the response to a field in r²SCAN", "program": "dft", "known_error": "In our tests on six simple semiconductors and halides, the electrons' coupling lay within 20% of the value that follows from measurements in five (listed by Devreese, arXiv:cond-mat/0004497) and was half of it in CuCl (whose measured phonon we took from memory), and holes, edges of d or f bands and compounds of Pb, Bi or Po weren't tested."}, "notes": ["Spin–orbit coupling is left out. Where an edge is made of the levels of Se, other than s levels, it can change that carrier's mass severalfold, and the other values change with the mass.", "Masses are in electron masses, at the polar phonons' energy from each band edge, and α is the Fröhlich coupling. The model leaves out short-range forces, which can trap a carrier whatever its α.", "Here k is in the reciprocal vectors of the cell that is given.", "The remaining notes are on the crystal's structure and ground state.", "r²SCAN+rVV10 puts Cu's and Ag's filled d levels too high, so such a compound's gap is typically 0.6 to 1.1 eV too narrow, and can close."], "caution": "Some of these results are doubtful; see the notes after them.", "structure": {"origin_choice": 2, "cell": {"a": 5.949, "b": 13.206, "c": 22.789}, "sites": [["K", "16g", 0.125, 0.125, 0.4416], ["Ag", "8a", 0.125, 0.125, 0.125], ["V", "8b", 0.125, 0.125, 0.625], ["Se", "32h", 0.0833, 0.2708, 0.935]], "relaxed_in": "r²SCAN+rVV10", "starting_structure": "a measured one from the Crystallography Open Database"}, "values": {"electron_frohlich_coupling": 4.27, "electron_polaron_binding_meV": 79, "electron_polaron_mass_m_e": 16, "hole_frohlich_coupling": 1.84, "hole_polaron_binding_meV": 33, "hole_polaron_mass_m_e": 1.4, "mean_longitudinal_polar_phonon_meV": 17}, "ground_state": {"method": "r²SCAN+rVV10", "program": "dft", "energy_above_hull_meV_per_atom": 0, "magnetic_order": "none"}, "notes_on_the_results": {"notes": ["ε∞ is 5.49 and ε₀ is 8.35, and 1/ε∞ − 1/ε₀, as a mean over directions, is 0.0626. The longitudinal polar modes that screen most lie between 11 and 46 meV. One mean stands for them only roughly.", "Electrons, at Γ: the conductivity mass is 5.0, and α uses ⟨√m⟩² = 5.6. Summed over the polar modes, α is 4.27, and with a mean phonon of 17 meV the length √(ħ/2mω) is 6.2 Å. The polaron is bound by 79.3 meV, and its mass is 16. By direction and band, the masses run from about 3.9 to 19 or more, so one mass stands for them only roughly.", "Holes, at a point near k = (0.49, 0, 0): the conductivity mass is 0.97, and α uses ⟨√m⟩² = 1.0. Summed over the polar modes, α is 1.84, and with a mean phonon of 17 meV the length √(ħ/2mω) is 14.6 Å. The polaron is bound by 32.8 meV, and its mass is 1.4.", "The lowest vibration at Γ, at 6i cm⁻¹, is too near zero to tell whether the crystal would distort.", "With so narrow a calculated gap, ε∞ and a light band's mass can be far off, and the polarons' values with them."]}, "run_times": {"this_property": ["r²SCAN+rVV10 finite-difference Γ-point phonons with their ground state (16 atoms, 81 k-points): 2.3 min on 16 vCPUs (AMD EPYC).", "r²SCAN DFPT permittivity and Born charges with their ground state (16 atoms, 81 k-points, further k-points of its own for the field's response): 2.2 min on 4 vCPUs (Intel Xeon 6975P-C).", "r²SCAN+rVV10 single point with band energies, 2 runs (16 atoms, 20 k-points): 17 s (bands at 98 k-points) and 19 s (bands at 56 k-points) on 16 vCPUs (Intel Xeon).", "Together these used 55 vCPU-minutes."]}}